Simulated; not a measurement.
{"formula": "In2Si2O7", "space_group": "Fd-3m", "property": "surface energy and band edges", "of": {"face": "(3 1 1)", "terminations": ["O, with In (out of InSi3) at 0.36 Å, O at 0.71 Å, 2 O at 0.86 Å and 2 O at 1.57 Å beneath it as cut", "O, with O at 0.50 Å, 3 Si (out of InSi3) at 0.61 Å, O at 0.71 Å and 2 O at 1.11 Å beneath it as cut"]}, "method": {"name": "r²SCAN on a slab", "program": "dft"}, "notes": ["The cut isn't flat, but goes round some atoms.", "The cut breaks 19.0 In–O (2.04 to 2.37 Å) and 9.5 Si–O (1.80 Å) bonds per nm², for the two new faces together.", "The slab's two sides differ, so its energy and stress are their means, and any pair of numbers is in the order of the terminations.", "The slab is bare and stoichiometric. A learned potential (PET-OMat) chose its cut.", "The remaining notes are on the crystal's structure and ground state.", "A real form can lie above another if it is made at high pressure or temperature. DFT can also misrank two forms, as r²SCAN puts rutile above anatase, and hcp Co above bcc.", "The gap in r²SCAN is typically 20 to 30% too narrow, by our tests."], "caution": "Some of these results are doubtful; see the notes after them.", "values": {"mean_surface_energy_J_per_m2": null, "ionisation_energy_eV": null, "electron_affinity_eV": null}, "structure": {"origin_choice": 2, "cell": {"a": 9.432}, "sites": [["In", "16c", 0, 0, 0], ["Si", "16d", 0.5, 0.5, 0.5], ["O", "8a", 0.125, 0.125, 0.125], ["O", "48f", 0.4289, 0.125, 0.125]], "relaxed_in": "r²SCAN", "starting_structure": "a measured one from the Crystallography Open Database", "slab": {"atoms": 132, "thickness_A": 17.1, "surface_cell": {"a": 6.67, "b": 11.55, "gamma": 106.8}}}, "ground_state": {"method": "r²SCAN", "program": "dft", "energy_above_hull_meV_per_atom": 113, "magnetic_order": "none"}, "notes_on_the_results": {"notes": ["As cut, the slab has an electric field inside, from a polar cut or from charge that passes between its sides, and it wasn't relaxed. Another termination of this face needn't have one. Such a field tilts a slab's levels, and makes its energy depend on its thickness. So its figures are unreliable, and none is given as a value.", "The remaining notes are on the crystal's structure and ground state.", "The crystal lies 113 meV per atom above another structure of this formula, a measured one (COD 8101227) in space group C2/m."], "on_the_method": {"known_error": "None applies, since it gives no value."}}, "run_times": {"this_property": ["The learned potential PET-OMat, first guess at the structure, which DFT may not use (22 atoms): 13 s on 4 vCPUs (AMD EPYC).", "The learned potential PET-OMat, screening and relaxations of candidate slabs, 6 runs: from 93 s (at most 128 atoms, 1 face) to 4.5 min (at most 128 atoms, 6 faces) on 16 vCPUs (AMD EPYC), summing to 17 min.", "r²SCAN single point, 18 runs: from 9 s (22 atoms, 78 k-points) to 12 min (198 atoms, 36 k-points, cell with vacuum) on 16 vCPUs (AMD EPYC), summing to 50 min.", "r²SCAN single point, 5 runs: from 8 s (22 atoms, 81 k-points) to 50 s (66 atoms, 9 k-points, cell with vacuum) on 4 vCPUs (AMD EPYC), summing to 1.8 min.", "r²SCAN relaxation in a fixed cell, 2 runs (6 k-points, cell with vacuum): 47 s (88 atoms, 7 steps) and 2.0 min (132 atoms, 9 steps) on 16 vCPUs (AMD EPYC).", "r²SCAN single point with band energies (132 atoms, 9 k-points, bands at 14 k-points, cell with vacuum): 2.0 min on 16 vCPUs (AMD EPYC).", "r²SCAN single point with band energies, 2 runs (22 atoms, bands at 1 k-point): 5 s (3×3×3 k-mesh) and 7 s (4×4×4 k-mesh) on 4 vCPUs (AMD EPYC).", "HSE06 single point with band energies (22 atoms, 4×4×4 k-mesh, bands at 1 k-point): 25 s on 16 vCPUs (AMD EPYC).", "HSE06 single point (88 atoms, 4 k-points, cell with vacuum): 22 min on 16 vCPUs (AMD EPYC).", "Together these used 25 vCPU-hours.", "These runs were for 6 cuts of its faces together."]}}